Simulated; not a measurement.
{"formula": "RbPbMnBr5", "space_group": "C2/c", "property": "Bader charges", "method": {"name": "r²SCAN+U+rVV10 (U = 1.7 eV on Mn), with Bader's analysis of the density", "program": "our DFT code", "known_error": "In our tests on over 100 crystals, our DFT code's and VASP's mean charges of an element differed by 0.01 e in the median, and by about 0.3 e at most, in perchlorates, where our DFT code's match a calculation with all the electrons."}, "notes": ["A Bader charge is not an oxidation state: in a salt it's usually smaller, and in an alloy it also counts how the atoms share the space.", "Our own script averages the atoms' charges, and gives any maximum of the density on a bond between two like atoms of a non-metal or metalloid to those atoms.", "The values leave out spin–orbit coupling.", "The remaining notes are on the crystal's structure and ground state.", "In our tests on five chlorides and bromides, the gap in r²SCAN with a U was up to 1.5 eV too narrow.", "With spin–orbit coupling a gap in r²SCAN+U+rVV10 is usually too narrow, so it needn't be nearer the real one than the gap without.", "r²SCAN+U+rVV10 can choose the wrong magnetic order, or give one to a crystal that really has none."], "values": {"mean_charges_e": {"Rb": 0.87, "Pb": 1.22, "Mn": 1.32, "Br": -0.68}, "mean_basin_volumes_Å3": {"Rb": 30.2, "Pb": 25.6, "Mn": 15.4, "Br": 43.3}}, "structure": {"cell": {"a": 9.514, "b": 13.003, "c": 10.328, "beta": 113.12}, "sites": [["Rb", "4e", 0, 0.3585, 0.25], ["Pb", "4a", 0, 0, 0], ["Mn", "4e", 0, 0.6847, 0.25], ["Br", "4e", 0, 0.1031, 0.25], ["Br", "8f", 0.1284, 0.2097, 0.625], ["Br", "8f", 0.1741, 0.4279, 0.9493]], "relaxed_in": "r²SCAN+U+rVV10 (U = 1.7 eV on Mn)", "starting_structure": "a calculated one from the Alexandria database"}, "ground_state": {"method": "r²SCAN+U+rVV10", "program": "our DFT code", "energy_above_hull_meV_per_atom": 74, "magnetic_order": "antiferromagnetic"}, "notes_on_the_results": {"notes": ["The basins leave out 2% of the cell, where the density is under 0.001 electrons per bohr³."]}, "run_times": {"this_property": ["Our DFT code, r²SCAN+U+rVV10 single point with Bader charges (16 atoms, 84 k-points, spin-polarised): 2.0 min on 16 vCPUs (Intel Xeon)."]}}